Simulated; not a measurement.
{"formula": "LiTl2MnF6", "space_group": "I4/mmm", "property": "relaxed structure and formation energy", "method": {"name": "r²SCAN+U (U = 1.7 eV on Mn)", "program": "our DFT code", "known_error": "On oxides and halides with a U in our tests, it missed measured formation enthalpies by 0.03 eV per atom and volumes by 1% on average. Its competing phases and elements may have used any of our builds. Put on one zero, their energies agreed within 0.13 meV per atom in nine of ten, but about one magnetic run in fifty ended in another state."}, "notes": ["A learned potential took the relaxation's first steps, and DFT finished it. No distortion of lower symmetry was looked for, except any that an order of spins or orbitals brings, so the crystal may be unstable against one.", "The values with spin–orbit coupling rest on a further run, with no atom moved and the spins started along c. All the others leave it out. In our tests on six compounds, our DFT code and VASP differed by 0.01 eV per atom on average in the coupling's effect on the formation energy.", "The hull is built from a list of measured and predicted phases of these elements, in the same method. Most of those were relaxed by a learned potential and then loosely by DFT, which in a few left the potential's cell as it was.", "The energies of the metals with a U, and of O₂, F₂ and Cl₂, each have a shift that is fitted to measured formation enthalpies.", "In our tests on fluorides of Cr and Co, the method favoured the metal's higher valence by about 0.2 eV per metal atom, which bears on the energy above the hull.", "A label such as F1 counts that element's sites, in the structure's order.", "The formation energy is relative to bcc Li, hcp Tl, Mn's fitted energy and F₂'s fitted energy.", "Our list of phases has no other structure of this formula, so none was compared.", "In our tests on five chlorides and bromides, the gap in r²SCAN with a U was up to 1.5 eV too narrow. We have tested no fluoride, whose gap may be several eV too narrow.", "r²SCAN+U can choose the wrong magnetic order, or give one to a crystal that really has none."], "caution": "Some of these results are doubtful; see the notes after them.", "values": {"formation_energy_eV_per_atom": -2.554, "energy_above_hull_meV_per_atom": 10, "band_gap_eV": 1.8, "gap_is_direct": false, "least_direct_gap_eV": 1.86, "density_g_per_cm3": 6.87, "volume_Å3_per_atom": 14.12, "magnetic_order": "ferromagnetic", "kind_of_order_is_decided_in_this_method": false, "net_moment_μB_per_formula_unit": 4.0, "formation_energy_with_spin_orbit_eV_per_atom": -2.514, "band_gap_with_spin_orbit_eV": 1.8, "dimensions_of_bonding": 3, "is_polar": false, "nearest_neighbours_Å": {"Mn–F": 1.87, "Li–F": 1.98, "Tl–F": 2.92}, "neighbours": {"Li": "6 F (2 at 1.98 and 4 at 2.26 Å, the nearest two 180° apart) [LiF₆ octahedron, uneven bonds]", "Tl": "12 F (4 at 2.92 and 8 at 2.93 Å) [TlF₁₂ cuboctahedron]", "Mn": "6 F (4 at 1.87 and 2 at 2.15 Å) [MnF₆ octahedron, uneven bonds]", "F1": "1 Li at 1.98 Å, 1 Mn at 2.15 Å and 4 Tl at 2.92 Å", "F2": "1 Mn at 1.87 Å, 1 Li at 2.26 Å and 4 Tl at 2.93 Å"}, "shortest_distances_of_other_pairs_Å": {"Li–Tl": 3.58, "Tl–Mn": 3.58}, "lowest_mixture_of_other_formulas": [{"formula": "Tl3MnF6", "space_group": "I4_1/a", "share_of_atoms": 0.5, "formation_energy_eV_per_atom": -2.311, "structure_is_from": "our own calculations"}, {"formula": "TlMnF4", "space_group": "C2/c", "share_of_atoms": 0.3, "formation_energy_eV_per_atom": -2.574, "structure_is_from": "the Materials Project"}, {"formula": "LiF", "space_group": "Fm-3m", "share_of_atoms": 0.2, "formation_energy_eV_per_atom": -3.182, "structure_is_from": "the Materials Project"}], "energy_above_that_mixture_meV_per_atom": 10}, "structure": {"cell": {"a": 5.847, "c": 8.262}, "sites": [["Li", "2a", 0, 0, 0], ["Tl", "4d", 0, 0.5, 0.25], ["Mn", "2b", 0, 0, 0.5], ["F", "4e", 0, 0, 0.2396], ["F", "8h", 0.2734, 0.2734, 0]], "relaxed_in": "r²SCAN+U (U = 1.7 eV on Mn)", "before_relaxation": {"source": "a calculated one from the Open Quantum Materials Database", "space_group": "I4/mmm", "cell": {"a": 5.69, "c": 8.205}, "sites": [["Li", "2a", 0, 0, 0], ["Tl", "4d", 0, 0.5, 0.25], ["Mn", "2b", 0, 0, 0.5], ["F", "4e", 0, 0, 0.2409], ["F", "8h", 0.2665, 0.2665, 0]]}}, "notes_on_the_results": {"notes": ["The lowest orders that were compared lie within 1 meV per magnetic atom of each other, so in this method the crystal would order only below about 10 K, if at all, unless other pairs of spins couple more strongly.", "Through its 6 F, Li shares faces with 8 Tl, and corners with 6 Mn. Through its 12 F, Tl shares faces with 4 Li, 6 Tl and 4 Mn, and corners with 12 Tl. Through its 6 F, Mn shares faces with 8 Tl, and corners with 6 Li.", "The magnetic order is undecided, since the lowest states are too close to rank with confidence.", "The gap depends on the order: in r²SCAN+U and on the same k-points, another state, with opposed spins and no net moment, has a gap that is 0.20 eV wider.", "Occupations of the d shells' natural orbitals, out of 1 for each spin, with U = 1.7 eV on Mn: Mn, majority 1.00 × 3, 0.99, 0.35 and minority 0.21, 0.13, 0.08, 0.06 × 2.", "The electrons with a U may settle in several states, and this is the lowest that a search found in this cell.", "The band gap is indirect, from Γ to the zone-boundary point k = (0.5, 0.5, 0.5). Both edges of the gap belong to the majority spin. The least direct gap within one spin lies at the zone-boundary point k = (0.5, 0.5, 0). Here k is in the reciprocal axes of the conventional cell."]}, "run_times": {"relaxation_and_ground_state": ["The learned potential PET-OMat, first guess at the structure, which DFT may not use (10 atoms): 9 s on 4 vCPUs (AMD EPYC).", "Our DFT code, r²SCAN+U single point, 8 runs (spin-polarised): from 7 s (10 atoms, 4×4×4 k-mesh, light settings) to 21 s (20 atoms, 32 k-points, light settings) on 4 vCPUs (Intel Xeon), summing to 97 s.", "Our DFT code, r²SCAN+U search for the lowest filling of the orbitals, 2 runs (10 atoms, 16 k-points, spin-polarised, light settings): 8 s each on 4 vCPUs (Intel Xeon).", "Our DFT code, r²SCAN+U relaxation, 2 runs (10 atoms, 75 k-points, spin-polarised): 12 s (2 steps) and 21 s (8 steps) on 4 vCPUs (Intel Xeon).", "Our DFT code, r²SCAN+U relaxation, 3 runs (spin-polarised, 2 steps): from 9 s (10 atoms, 7×7×7 k-mesh) to 24 s (20 atoms, 192 k-points) on 16 vCPUs (Intel Xeon), summing to 49 s.", "Our DFT code, r²SCAN+U single point with band energies (10 atoms, 384 k-points, bands at 60 k-points, spin-polarised): 15 s on 16 vCPUs (Intel Xeon).", "Our DFT code, r²SCAN+U single point with band energies, 3 runs (10 atoms, spin-polarised): from 12 s (75 k-points, bands at 14 k-points) to 26 s (384 k-points, bands at 10 k-points) on 4 vCPUs (Intel Xeon), summing to 61 s.", "Our DFT code, r²SCAN+U+SOC single point with band energies (10 atoms, 75 k-points, bands at 14 k-points): 22 s on 4 vCPUs (Intel Xeon).", "Together these used 33 vCPU-minutes."]}}